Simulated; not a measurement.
{"formula": "Cs2S2", "space_group": "Immm", "property": "spin–orbit splittings at the band edges", "method": {"name": "r²SCAN with spin–orbit coupling", "program": "dft", "known_error": "In our tests on 11 semiconductors with no atom heavier than tellurium, r²SCAN's split-off energies were typically 5% under the measured ones (in Carrier and Wei, arXiv:cond-mat/0403409), while its gaps are usually too narrow, and its spin splittings have had only one test against measurement (Sakano et al., arXiv:1205.3005)."}, "notes": ["The bands, and so the gap, were made self-consistent with spin–orbit coupling, with no atom moved.", "The crystal has an inversion, which with time reversal keeps every level twofold, so no band's spins are split.", "Coordinates of k are in the reciprocal axes of the conventional cell.", "The remaining notes are on the crystal's structure and ground state.", "A real form can lie above another if it is made at high pressure or temperature. DFT can also misrank two forms, as r²SCAN puts rutile above anatase, and hcp Co above bcc.", "The gap in r²SCAN+rVV10 is typically 20 to 30% too narrow, by our tests."], "caution": "The crystal's structure or ground state is in some doubt; see the notes after the results.", "values": {"r²SCAN_gap_without_the_coupling_eV": 2.02, "r²SCAN_gap_with_the_coupling_eV": 2.02, "valence_top_at": "Γ", "conduction_bottom_at": "near k = (0, 0.42, 0)", "valence_spin_splitting_meV": 0, "valence_spin_splitting_coefficient_α_eV_Å": 0, "conduction_spin_splitting_meV": 0, "conduction_spin_splitting_coefficient_α_eV_Å": 0}, "structure": {"cell": {"a": 5.091, "b": 7.387, "c": 8.821}, "sites": [["Cs", "4i", 0, 0, 0.2615], ["S", "4g", 0, 0.3571, 0]], "relaxed_in": "r²SCAN+rVV10", "starting_structure": "a measured one from the Crystallography Open Database"}, "ground_state": {"method": "r²SCAN+rVV10", "program": "dft", "energy_above_hull_meV_per_atom": 12, "magnetic_order": "none"}, "notes_on_the_results": {"notes": ["Without the coupling, neither edge is a threefold level that lies clear of the other bands, so no split-off energy is given.", "The remaining notes are on the crystal's structure and ground state.", "Its volume ends 6% smaller and its cell's c ends 8% shorter than in the measured structure from which it began, which is beyond the usual error.", "The crystal lies 12 meV per atom above another structure of this formula, one built by analogy with a form of CsTe, in space group Pbam."]}, "run_times": {"this_property": ["r²SCAN single point, 2 runs (4 atoms): 7 s (72 k-points) and 7 s (288 k-points) on 4 vCPUs (AMD EPYC).", "r²SCAN single point with band energies, 3 runs (4 atoms, 72 k-points): from 5 s (bands at 7 k-points) to 9 s (bands at 77 k-points) on 4 vCPUs (AMD EPYC), summing to 22 s.", "r²SCAN+SOC single point with band energies (4 atoms, 72 k-points, with a search for the band edges over many further k-points): 8 s on 16 vCPUs (AMD EPYC).", "Together these used 4.5 vCPU-minutes."]}}